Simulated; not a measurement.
{"formula": "CaF2", "space_group": "Pnma", "property": "large polarons", "method": {"name": "r²SCAN, by Fröhlich's model and Feynman's solution of it, from the band masses, the Born charges and the vibrations at Γ", "program": "dft", "known_error": "In our tests on six simple semiconductors and halides, the electrons' coupling lay within 20% of the value that follows from measurements in five (listed by Devreese, arXiv:cond-mat/0004497) and was half of it in CuCl (whose measured phonon we took from memory), and holes, edges of d or f bands and compounds of Pb, Bi or Po weren't tested."}, "notes": ["Masses are in electron masses, at the polar phonons' energy from each band edge, and α is the Fröhlich coupling. The model leaves out short-range forces, which can trap a carrier whatever its α.", "The remaining notes are on the crystal's structure and ground state.", "A real form can lie above another if it is made at high pressure or temperature. DFT can also misrank two forms, as r²SCAN puts rutile above anatase, and hcp Co above bcc.", "The gap of a halide in r²SCAN is typically 25 to 35% too narrow, by our tests."], "values": {"electron_frohlich_coupling": 4.18, "electron_polaron_binding_meV": 240, "electron_polaron_mass_m_e": 1.8, "hole_frohlich_coupling": 11.4, "hole_polaron_binding_meV": null, "hole_polaron_mass_m_e": null, "mean_longitudinal_polar_phonon_meV": 54}, "structure": {"cell": {"a": 5.927, "b": 3.563, "c": 6.972}, "sites": [["Ca", "4c", 0.2492, 0.25, 0.111], ["F", "4c", 0.3573, 0.25, 0.426], ["F", "4c", 0.479, 0.25, 0.8355]], "relaxed_in": "r²SCAN", "starting_structure": "a calculated one from the Materials Project"}, "ground_state": {"method": "r²SCAN", "program": "dft", "energy_above_hull_meV_per_atom": 35, "magnetic_order": "none"}, "notes_on_the_results": {"notes": ["ε∞ is 2.33 and ε₀ is 10.6, and 1/ε∞ − 1/ε₀, as a mean over directions, is 0.335. The longitudinal polar modes that screen most lie between 39 and 63 meV.", "Electrons, at Γ: the conductivity mass is 0.65, and α uses ⟨√m⟩² = 0.61. Summed over the polar modes, α is 4.18, and with a mean phonon of 54 meV the length √(ħ/2mω) is 10.8 Å. The polaron is bound by 240 meV, and its mass is 1.8.", "Holes, at Γ: the conductivity mass is 5.1, and α uses ⟨√m⟩² = 4.5. Summed over the polar modes, α is 11.42, and with a mean phonon of 54 meV the length √(ħ/2mω) is 3.9 Å. The polaron is bound by 906 meV, and its mass is 1200. By direction and band, the masses run from about 1.0 to 8.3 or more, so one mass stands for them only roughly. The polaron's binding and mass count as no value, since so strongly coupled a carrier may well trap itself and hop, which a large polaron's model doesn't describe. Many carriers would lie further from the edge than the band was followed, so the conductivity mass and the polaron's mass are rough.", "Each band within 0.12 eV of an edge is calculated out to 0.4 Å⁻¹ from it, and interpolated smoothly between the calculated directions. The conductivity mass is from the carriers' mean squared speed in those bands, by Boltzmann's weights. Their kT is set to two fifths of the phonons' energy, so that a parabolic band's current would be carried at that energy.", "For the coupling and the range of masses, a band is taken as a parabola in each direction, which understates α and the polaron's mass where it flattens further out. Where it doesn't reach the phonons' energy, the parabola is fitted where it comes nearest to that, and is rough. In the coupling, a split-off band counts by its Boltzmann factor at 300 K, or is left out if it's over 0.04 eV away and flat in some direction. A polaron's mass is the conductivity mass times the factor that Feynman's whole solution gives for the ellipsoid that best fits its band.", "The remaining notes are on the crystal's structure and ground state.", "The crystal lies 35 meV per atom above another structure of this formula, a measured one (COD 2300449) in space group Fm-3m."]}, "run_times": {"this_property": ["r²SCAN DFPT Γ-point phonons, permittivity and Born charges with their ground state (12 atoms, 60 k-points, further k-points of its own for the field's response): 15 s on 16 vCPUs (AMD EPYC).", "r²SCAN single point with band energies (12 atoms, 60 k-points, bands at 56 k-points): 9 s on 4 vCPUs (AMD EPYC).", "Together these used 4.6 vCPU-minutes."]}}